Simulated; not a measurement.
{"formula": "Sc2US4", "space_group": "Cmcm", "property": "magnetic ground state among collinear orders", "method": {"name": "r²SCAN", "program": "dft", "known_error": "On compounds of Ce, Yb and the actinides in our tests, it told rightly whether a magnet has a net moment or is an antiferromagnet in 29 of 41, and gave moments to 30 of 43 that have no magnetic order. Its competing phases and elements may have used any of our builds. Put on one zero, their energies agreed within 0.13 meV per atom in nine of ten, but about one magnetic run in fifty ended in another state."}, "notes": ["The moments are spins alone, and a site's is that within a sphere whose radius is about 0.4 of its atom's shortest bond.", "The values with spin–orbit coupling rest on a further run, with no atom moved and the spins started along c. All the others leave it out. A small change in an actinide's spin doesn't show that the coupling matters little.", "The polarisation is averaged over about 0.1 eV.", "A partly filled 5f shell has several states in r²SCAN, and a calculation can end in one that is up to 0.1 eV per atom above the lowest, with another gap and another ranking of the magnetic orders. In our tests, r²SCAN's volumes for metals with moments on uranium ran from 4% too small to 7% too large.", "The moments on uranium are the spins alone, without the orbital moment, which opposes the spin and is usually as large or larger. The real moments on uranium, and their order, may be quite different, and in many such metals they vanish.", "DFT can miss strong correlation in the 5f bands of uranium, so the real states at the Fermi level may be quite different.", "r²SCAN can give a metal moments that are too large, or that the real one lacks, and can choose the wrong order."], "caution": "Some of these results are doubtful; see the notes after them.", "structure": {"cell": {"a": 3.743, "b": 12.241, "c": 12.641}, "sites": [["Sc", "8f", 0, 0.3704, 0.0627], ["U", "4c", 0, 0.1182, 0.25], ["S", "4a", 0, 0, 0], ["S", "4c", 0, 0.4481, 0.25], ["S", "8f", 0, 0.2698, 0.6169]], "relaxed_in": "r²SCAN", "starting_structure": "a calculated one from the Alexandria database"}, "values": {"magnetic_order": "ferromagnetic", "kind_of_order_is_decided_in_this_method": false, "net_moment_μB_per_formula_unit": 3.03, "magnetisation_T": 0.24, "site_moments_μB": {"U": 2.56}, "spin_polarisation_at_fermi_level_percent": 8, "with_spin_orbit": {"sizes_of_spin_moments_μB": {"U": 2.41}, "net_spin_moment_μB_per_formula_unit": 2.89}, "without_it_on_the_same_k_points": {"sizes_of_spin_moments_μB": {"U": 2.56}, "net_spin_moment_μB_per_formula_unit": 3.03}, "list_of_orders": [{"order": "spins opposed in half of the U–U pairs at 3.74 Å, 3/4 at 6.40 Å and all at 6.94 Å", "energy_meV_per_magnetic_atom": -4.7}, {"order": "spins opposed in none of the U–U pairs at 3.74 Å, all at 6.40 Å and half at 6.94 Å", "energy_meV_per_magnetic_atom": -3.1}, {"order": "spins opposed in none of the U–U pairs at 3.74 Å, all at 6.40 Å and none at 6.94 Å", "energy_meV_per_magnetic_atom": -0.8}, {"order": "spins opposed in none of the U–U pairs at 3.74 Å, none at 6.40 Å and half at 6.94 Å", "energy_meV_per_magnetic_atom": -0.3}, {"order": "parallel spins", "energy_meV_per_magnetic_atom": 0}]}, "ground_state": {"method": "r²SCAN", "program": "dft", "energy_above_hull_meV_per_atom": 18}, "notes_on_the_results": {"notes": ["By their coarse meshes of k-points, the list's energies can be several meV off.", "The magnetic order is undecided, since the lowest states are too close to rank with confidence. One of them has opposed spins and no net moment, and the values are for another. The pairs that S bridges at over 140° are U–S–U at 6.95 Å (180°).", "This is the lowest state found from 13 collinear starts. The list's distances and energies, per U, are from rougher runs with fewer k-points, on the structure to which parallel spins first relaxed. With the two compared states relaxed and with the full k-points, the best other state lies 2.5 meV per U higher. The list leaves out further states, from −0.1 up.", "Parallel spins gain 6.4 meV per U by a distortion that changes the crystal's symmetry, to which an opposed order led, and the comparison allows for that. Much of that gain may come from another filling of the f orbitals, and not from the atoms' moves."]}}